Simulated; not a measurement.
{"formula": "MnRh2Te2Se2", "space_group": "C2/m", "property": "band gap", "method": {"name": "HSE06, without phonons or spin–orbit coupling", "program": "dft", "known_error": "In our tests HSE06 left no gap in two magnets that are measured to have one of about 1 eV or more."}, "notes": ["The calculation keeps the crystal's symmetry, so it could miss a gap that needs orbitals or charges to order, or atoms to pair.", "The remaining notes are on the crystal's structure and ground state.", "r²SCAN can give a metal moments that are too large, or that the real one lacks, and can choose the wrong order."], "caution": "The crystal's structure or ground state is in some doubt; see the notes after the results.", "structure": {"cell": {"a": 12.92, "b": 3.854, "c": 6.927, "beta": 118.65}, "sites": [["Mn", "2a", 0, 0, 0], ["Rh", "4i", 0.248, 0, 0.2476], ["Te", "4i", 0.1355, 0, 0.4819], ["Se", "4i", 0.3663, 0, 0.0315]], "relaxed_in": "r²SCAN", "starting_structure": "a calculated one from the Open Quantum Materials Database"}, "values": {"band_gap_eV": 0.0}, "ground_state": {"method": "r²SCAN", "program": "dft", "energy_above_hull_meV_per_atom": 46, "band_gap_eV": 0.0, "band_gap_with_spin_orbit_eV": 0.0, "magnetic_order": "antiferromagnetic"}, "notes_on_the_results": {"notes": ["The bands touch, cross or nearly do, so any gap is under 0.05 eV.", "The band edges aren't followed once the gap has closed, so how far the bands overlap or have crossed is unknown.", "The remaining notes are on the crystal's structure and ground state.", "The ground state's bands, in r²SCAN, touch or overlap only slightly, and that functional can close a real gap."]}, "run_times": {"this_property": ["HSE06 single point with band energies (14 atoms, 60 k-points, bands at 12 k-points, spin-polarised): 72 s on 32 vCPUs (AMD EPYC).", "PBEsol+U single point, 2 runs (14 atoms, 12 k-points, spin-polarised): 9 to 10 s each on 4 vCPUs (AMD EPYC).", "PBEsol+U search for the lowest filling of the orbitals (14 atoms, 12 k-points, spin-polarised, light settings): 65 s on 4 vCPUs (AMD EPYC).", "HSE06 single point with band energies (14 atoms, 60 k-points, bands at 12 k-points, spin-polarised): 11 min on 32 vCPUs (AMD EPYC).", "Together these used 6.6 vCPU-hours."]}}